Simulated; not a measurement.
{"formula": "NdHo3S6", "space_group": "P2_1/m", "property": "infrared spectrum", "method": {"name": "r²SCAN, from the harmonic vibrations at Γ and the Born charges", "program": "our DFT code", "known_error": "In our tests of r²SCAN on 200 measured infrared and Raman lines of 41 crystals, half of the frequencies were within 1.6% and nine in ten within 7%, soft ones worst, but no intensity was compared with a measurement; none of those tests used our PAW files with 4f in the core."}, "notes": ["By symmetry, the optical modes are 20Ag + 10Bg, seen in Raman spectra alone; and 9Au + 18Bu, seen in infrared spectra alone.", "Only a few kinds of bond are examined in naming a mode's motion, so it may also stretch others.", "The lines are at their harmonic, transverse frequencies. Stability away from Γ wasn't calculated. Intensities are areas, averaged over directions and for a mole of the formula as it's written. A relative one has the largest as 100, and is null where symmetry forbids the line. Brackets give the direction of the field that is absorbed. Only the main shares of the kinetic energy are given.", "The remaining notes are on the crystal's structure and ground state.", "Nd and Ho are calculated as trivalent, with their 4f electrons held in the core, so those moments and levels are left out. Their PAW files are pslibrary's, regenerated with an added f projector that was set by agreement with VASP.", "The gap in r²SCAN is typically 20 to 30% too narrow, by our tests."], "caution": "Some of these results are doubtful; see the notes after them.", "structure": {"cell": {"a": 11.026, "b": 3.967, "c": 11.301, "beta": 108.79}, "sites": [["Nd", "2e", 0.0488, 0.25, 0.1946], ["Ho", "2e", 0.1614, 0.25, 0.5866], ["Ho", "2e", 0.4405, 0.25, 0.3326], ["Ho", "2e", 0.6802, 0.25, 0.0021], ["S", "2e", 0.1178, 0.25, 0.9633], ["S", "2e", 0.3949, 0.25, 0.5589], ["S", "2e", 0.4777, 0.25, 0.1118], ["S", "2e", 0.7354, 0.25, 0.7724], ["S", "2e", 0.8036, 0.25, 0.2513], ["S", "2e", 0.918, 0.25, 0.5938]], "relaxed_in": "r²SCAN", "starting_structure": "a calculated one from the Materials Project"}, "values": {"infrared_active_lines": 27, "strongest_line_cm-1": 185, "its_intensity_km_per_mol": 864, "total_intensity_km_per_mol": 4914, "highest_polar_longitudinal_frequency_cm-1": 353, "lines": [{"frequency_cm-1": 42, "symmetry": "Au (∥ b)", "relative_intensity": 0, "raman_active": false, "kinetic_energy": "Ho 79%, S 18%"}, {"frequency_cm-1": 59, "symmetry": "Au (∥ b)", "relative_intensity": 0, "raman_active": false, "kinetic_energy": "Ho 88%"}, {"frequency_cm-1": 61, "symmetry": "Bg", "relative_intensity": null, "raman_active": true, "kinetic_energy": "Ho 88%"}, {"frequency_cm-1": 61, "symmetry": "Ag", "relative_intensity": null, "raman_active": true, "kinetic_energy": "Ho 74%, Nd 16%"}, {"frequency_cm-1": 65, "symmetry": "Bu (⊥ b)", "relative_intensity": 0, "raman_active": false, "kinetic_energy": "Ho 73%"}, {"frequency_cm-1": 67, "symmetry": "Bg", "relative_intensity": null, "raman_active": true, "kinetic_energy": "Ho 85%"}, {"frequency_cm-1": 70, "symmetry": "Bu (⊥ b)", "relative_intensity": 0, "raman_active": false, "kinetic_energy": "Ho 68%, Nd 23%"}, {"frequency_cm-1": 71, "symmetry": "Ag", "relative_intensity": null, "raman_active": true, "kinetic_energy": "Ho 84%"}, {"frequency_cm-1": 71, "symmetry": "Bg", "relative_intensity": null, "raman_active": true, "kinetic_energy": "Ho 77%, Nd 16%"}, {"frequency_cm-1": 75, "symmetry": "Au (∥ b)", "relative_intensity": 0, "raman_active": false, "kinetic_energy": "Nd 71%, Ho 25%"}, {"frequency_cm-1": 79, "symmetry": "Bg", "relative_intensity": null, "raman_active": true, "kinetic_energy": "Nd 75%, Ho 22%"}, {"frequency_cm-1": 82, "symmetry": "Ag", "relative_intensity": null, "raman_active": true, "kinetic_energy": "Ho 74%, Nd 17%"}, {"frequency_cm-1": 97, "symmetry": "Bu (⊥ b)", "relative_intensity": 0, "raman_active": false, "kinetic_energy": "Ho 65%, Nd 22%"}, {"frequency_cm-1": 101, "symmetry": "Ag", "relative_intensity": null, "raman_active": true, "kinetic_energy": "Ho 55%, Nd 32%"}, {"frequency_cm-1": 114, "symmetry": "Ag", "relative_intensity": null, "raman_active": true, "kinetic_energy": "Ho 87%"}, {"frequency_cm-1": 118, "symmetry": "Bu (⊥ b)", "relative_intensity": 4, "raman_active": false, "kinetic_energy": "Ho 76%"}, {"frequency_cm-1": 125, "symmetry": "Ag", "relative_intensity": null, "raman_active": true, "kinetic_energy": "Nd 63%, Ho 31%"}, {"frequency_cm-1": 126, "symmetry": "Bu (⊥ b)", "relative_intensity": 0, "raman_active": false, "kinetic_energy": "Ho 48%, Nd 38%"}, {"frequency_cm-1": 127, "symmetry": "Ag", "relative_intensity": null, "raman_active": true, "kinetic_energy": "Ho 66%, Nd 24%"}, {"frequency_cm-1": 134, "symmetry": "Bu (⊥ b)", "relative_intensity": 2, "raman_active": false, "kinetic_energy": "Ho 64%, Nd 24%"}, {"frequency_cm-1": 152, "symmetry": "Ag", "relative_intensity": null, "raman_active": true, "kinetic_energy": "Ho 52%, S 28%, Nd 20%"}, {"frequency_cm-1": 174, "symmetry": "Ag", "relative_intensity": null, "raman_active": true, "kinetic_energy": "S 74%, Ho 16%"}, {"frequency_cm-1": 178, "symmetry": "Bu (⊥ b)", "relative_intensity": 62, "raman_active": false, "kinetic_energy": "S 81%"}, {"frequency_cm-1": 181, "symmetry": "Bu (⊥ b)", "relative_intensity": 83, "raman_active": false, "kinetic_energy": "S 82%", "motion": "stretches Ho–S"}, {"frequency_cm-1": 185, "symmetry": "Au (∥ b)", "relative_intensity": 100, "raman_active": false, "kinetic_energy": "S 83%", "motion": "stretches Ho–S"}, {"frequency_cm-1": 186, "symmetry": "Au (∥ b)", "relative_intensity": 84, "raman_active": false, "kinetic_energy": "S 85%", "motion": "stretches Ho–S"}, {"frequency_cm-1": 198, "symmetry": "Ag", "relative_intensity": null, "raman_active": true, "kinetic_energy": "S 90%", "motion": "stretches Ho–S"}, {"frequency_cm-1": 200, "symmetry": "Bg", "relative_intensity": null, "raman_active": true, "kinetic_energy": "S 93%", "motion": "stretches Ho–S"}, {"frequency_cm-1": 202, "symmetry": "Bu (⊥ b)", "relative_intensity": 29, "raman_active": false, "kinetic_energy": "S 91%", "motion": "stretches Ho–S"}, {"frequency_cm-1": 203, "symmetry": "Au (∥ b)", "relative_intensity": 3, "raman_active": false, "kinetic_energy": "S 90%", "motion": "stretches Ho–S"}, {"frequency_cm-1": 208, "symmetry": "Bu (⊥ b)", "relative_intensity": 63, "raman_active": false, "kinetic_energy": "S 88%", "motion": "stretches Ho–S"}, {"frequency_cm-1": 214, "symmetry": "Bg", "relative_intensity": null, "raman_active": true, "kinetic_energy": "S 97%", "motion": "stretches Ho–S"}, {"frequency_cm-1": 215, "symmetry": "Ag", "relative_intensity": null, "raman_active": true, "kinetic_energy": "S 87%", "motion": "stretches Ho–S"}, {"frequency_cm-1": 217, "symmetry": "Bg", "relative_intensity": null, "raman_active": true, "kinetic_energy": "S 94%", "motion": "stretches Ho–S"}, {"frequency_cm-1": 220, "symmetry": "Au (∥ b)", "relative_intensity": 6, "raman_active": false, "kinetic_energy": "S 93%", "motion": "stretches Ho–S"}, {"frequency_cm-1": 221, "symmetry": "Ag", "relative_intensity": null, "raman_active": true, "kinetic_energy": "S 92%", "motion": "stretches Ho–S"}, {"frequency_cm-1": 226, "symmetry": "Bu (⊥ b)", "relative_intensity": 54, "raman_active": false, "kinetic_energy": "S 85%", "motion": "stretches Ho–S"}, {"frequency_cm-1": 227, "symmetry": "Bg", "relative_intensity": null, "raman_active": true, "kinetic_energy": "S 98%", "motion": "stretches Ho–S"}, {"frequency_cm-1": 228, "symmetry": "Au (∥ b)", "relative_intensity": 0, "raman_active": false, "kinetic_energy": "S 95%", "motion": "stretches Ho–S"}, {"frequency_cm-1": 232, "symmetry": "Bu (⊥ b)", "relative_intensity": 32, "raman_active": false, "kinetic_energy": "S 90%", "motion": "stretches Ho–S"}, {"frequency_cm-1": 235, "symmetry": "Ag", "relative_intensity": null, "raman_active": true, "kinetic_energy": "S 98%"}, {"frequency_cm-1": 245, "symmetry": "Bg", "relative_intensity": null, "raman_active": true, "kinetic_energy": "S 93%", "motion": "stretches Ho–S"}, {"frequency_cm-1": 247, "symmetry": "Ag", "relative_intensity": null, "raman_active": true, "kinetic_energy": "S 96%"}, {"frequency_cm-1": 248, "symmetry": "Au (∥ b)", "relative_intensity": 9, "raman_active": false, "kinetic_energy": "S 95%", "motion": "stretches Ho–S"}, {"frequency_cm-1": 250, "symmetry": "Bg", "relative_intensity": null, "raman_active": true, "kinetic_energy": "S 94%", "motion": "stretches Ho–S"}, {"frequency_cm-1": 252, "symmetry": "Bu (⊥ b)", "relative_intensity": 8, "raman_active": false, "kinetic_energy": "S 93%", "motion": "stretches Ho–S"}, {"frequency_cm-1": 255, "symmetry": "Ag", "relative_intensity": null, "raman_active": true, "kinetic_energy": "S 98%", "motion": "stretches Ho–S"}, {"frequency_cm-1": 265, "symmetry": "Ag", "relative_intensity": null, "raman_active": true, "kinetic_energy": "S 91%", "motion": "stretches Ho–S"}, {"frequency_cm-1": 280, "symmetry": "Bu (⊥ b)", "relative_intensity": 0, "raman_active": false, "kinetic_energy": "S 98%", "motion": "stretches Ho–S"}, {"frequency_cm-1": 287, "symmetry": "Bu (⊥ b)", "relative_intensity": 0, "raman_active": false, "kinetic_energy": "S 90%", "motion": "stretches Ho–S"}, {"frequency_cm-1": 294, "symmetry": "Ag", "relative_intensity": null, "raman_active": true, "kinetic_energy": "S 96%", "motion": "stretches Ho–S"}, {"frequency_cm-1": 298, "symmetry": "Bu (⊥ b)", "relative_intensity": 1, "raman_active": false, "kinetic_energy": "S 93%"}, {"frequency_cm-1": 305, "symmetry": "Ag", "relative_intensity": null, "raman_active": true, "kinetic_energy": "S 95%", "motion": "stretches Ho–S"}, {"frequency_cm-1": 308, "symmetry": "Bu (⊥ b)", "relative_intensity": 11, "raman_active": false, "kinetic_energy": "S 94%", "motion": "stretches Ho–S"}, {"frequency_cm-1": 335, "symmetry": "Bu (⊥ b)", "relative_intensity": 15, "raman_active": false, "kinetic_energy": "S 97%", "motion": "stretches Ho–S"}, {"frequency_cm-1": 336, "symmetry": "Ag", "relative_intensity": null, "raman_active": true, "kinetic_energy": "S 96%", "motion": "stretches Ho–S"}, {"frequency_cm-1": 347, "symmetry": "Ag", "relative_intensity": null, "raman_active": true, "kinetic_energy": "S 95%", "motion": "stretches Ho–S"}]}, "ground_state": {"method": "r²SCAN", "program": "our DFT code", "energy_above_hull_meV_per_atom": 0, "magnetic_order_without_4f_moments": "none"}, "notes_on_the_results": {"notes": ["The second strongest line, at 186 cm⁻¹, is 84% as strong as the strongest, so a small error could make them change places.", "The Born charges, as means over directions and each element's atoms, are 3.89 for Nd, 3.89 for Ho and −2.59 for S. A line's dipole needn't follow from the mean Born charges, since their principal values run from 3.07 to 4.63 for Ho and from −3.30 to −1.82 for S."]}, "run_times": {"this_property": ["Our DFT code, r²SCAN DFPT Γ-point phonons, permittivity and Born charges with their ground state (20 atoms, 48 k-points, 336-point k-mesh for the field's response in a reduced basis): 22 min on 16 vCPUs (AMD EPYC)."]}}